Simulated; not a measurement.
{"material": "amorphous Ho₀.₆Ta₀.₄O₁.₉ on GaN", "family": "amorphous insulators on GaN and silicon carbide", "design": {"channel": "GaN", "host": "Ho", "guest": "Ta", "share": 0.4, "nitrogen": 0}, "what": "one cell of amorphous Ho₀.₆Ta₀.₄O₁.₉", "formula": "Ho20Ta14O65", "method": "Quenched from the melt with the learned potential PET-MAD, which also gave the vibrations, and relaxed with its cell in r²SCAN (our DFT code). The gap with vibrations is from one snapshot, so its difference from the gap at rest is noisy. A gap is at Γ. It passes over one filled level for every 20 anions, and up to as many empty ones that are spread over fewer than ten atoms. The optical permittivity is from r²SCAN in VASP.", "check_against_measurements": {"summary": "Barriers for holes were compared with 18 photoemission values from three groups, mostly of simple oxides on GaN. A change of insulator within one group's values was 0.63 eV off, against 1.03 eV for predicting no change, but among the metal oxides alone it was hardly better than predicting no change. Barriers for electrons failed the same check (1.6 eV off, no better than no change), and oxynitrides, the interface's own dipole and the other properties are unchecked.", "properties": {"barrier for holes": {"bar": "missed, with an error in a change of 0.63 eV, where 0.5 was allowed and predicting no change gives 1.03", "least_change_taken_as_resolved": "0.65 eV"}}, "failed": {"barrier for electrons": "an error in a change of 1.63 eV, against a bar of 0.50 and 1.60 for predicting no change"}}, "known_limit": "Against 12 measured cases on GaN and SiC, ten of this method's conduction edges were within about 0.8 eV, as often high as low. MgO's was about 3 eV too low, and that of an oxide of Al and Ti 1.5 eV too high. So a change in the barrier for electrons between insulators was no better than predicting none. Where our DFT code holds a lanthanide's 4f shell in the core, it uses pslibrary's PAW files with an added f projector. That projector was set by agreement with VASP, so a repeat in VASP isn't wholly independent.", "caveats": ["The learned potential treated Ho as Y. DFT has Ho with its 4f shell in the core, so the edges leave out any 4f levels.", "By our own rule, a cell is partly crystallised if its cations' strongest Bragg peak is over half a perfect crystal's. Glassy ones have 0.15 to 0.4 of it, and some lie between.", "The hybrid's gaps of these glasses can miss those of real films by about 2 eV either way. Silica's is 9.9 eV against a measured 8.9 (Afanas'ev and Stesmans, 2000), and MgO's barriers on GaN are 2.3 eV for holes and 0.1 for electrons, against a measured 1.2 and 2.8 (Supardan and colleagues, 2019)."], "quench_ps": 14.4, "partly_crystallised": false, "density_g_cm3": 8.326, "optical_permittivity_zz": 3.963, "gap_ev": {"r2scan": 4.216, "hse06": 5.308, "dielectric_dependent_pbe0": 6.101, "dielectric_dependent_pbe0_with_vibrations": 6.074}, "cations": {"Ho": {"anions_around": 6.55, "median_bond_angstrom": 2.29}, "Ta": {"anions_around": 5.714, "median_bond_angstrom": 1.962}}, "largest_force_left_ev_angstrom": 0.02, "structure_from_learned_potential": {"lattice_angstrom": [[11.138, 0.0, 0.0], [0.0, 11.138, 0.0], [0.0, 0.0, 11.138]], "sites_fractional": [["O", 0.9344, 0.8355, 0.9672], ["Ta", 0.3118, 0.2248, 0.6696], ["O", 0.7197, 0.1726, 0.4962], ["O", 0.8318, 0.5523, 0.1136], ["Ho", 0.7636, 0.2238, 0.9444], ["Ta", 0.9679, 0.9075, 0.3136], ["O", 0.2108, 0.7346, 0.6228], ["Ta", 0.9729, 0.204, 0.721], ["O", 0.4802, 0.4982, 0.889], ["O", 0.9846, 0.0542, 0.6332], ["Ho", 0.1117, 0.4048, 0.5356], ["O", 0.7708, 0.8896, 0.7731], ["O", 0.7452, 0.6596, 0.8333], ["O", 0.9687, 0.612, 0.8326], ["O", 0.9431, 0.2241, 0.2923], ["Ho", 0.2607, 0.9269, 0.2547], ["Ho", 0.6236, 0.2312, 0.6698], ["Ho", 0.8107, 0.7812, 0.1171], ["O", 0.5646, 0.3598, 0.0562], ["Ho", 0.0921, 0.3055, 0.9747], ["O", 0.9343, 0.4609, 0.3535], ["O", 0.4637, 0.1649, 0.566], ["O", 0.3922, 0.6156, 0.4785], ["Ho", 0.4967, 0.7355, 0.1944], ["O", 0.088, 0.0377, 0.3725], ["O", 0.4192, 0.7347, 0.8903], ["O", 0.6336, 0.7408, 0.0541], ["O", 0.4638, 0.9451, 0.2075], ["O", 0.9729, 0.3498, 0.8247], ["Ta", 0.1143, 0.6314, 0.7287], ["O", 0.9241, 0.3253, 0.595], ["O", 0.5742, 0.2076, 0.8685], ["Ho", 0.2309, 0.5026, 0.2364], ["O", 0.0727, 0.4379, 0.1382], ["O", 0.7404, 0.3447, 0.2518], ["O", 0.2079, 0.4999, 0.6966], ["O", 0.152, 0.5728, 0.4111], ["O", 0.0199, 0.1338, 0.8778], ["O", 0.7375, 0.4042, 0.8862], ["Ta", 0.5092, 0.0797, 0.11], ["Ho", 0.7736, 0.371, 0.4564], ["Ho", 0.6582, 0.5415, 0.9951], ["Ho", 0.8421, 0.4754, 0.7435], ["O", 0.7505, 0.579, 0.4624], ["O", 0.7996, 0.164, 0.7491], ["O", 0.2841, 0.1176, 0.2891], ["Ta", 0.4464, 0.3075, 0.9144], ["O", 0.585, 0.5506, 0.1988], ["Ho", 0.9462, 0.6456, 0.4404], ["Ta", 0.1089, 0.1795, 0.2787], ["O", 0.8536, 0.9949, 0.406], ["O", 0.2947, 0.7243, 0.2813], ["O", 0.1388, 0.2529, 0.6666], ["O", 0.1167, 0.1557, 0.11], ["O", 0.3036, 0.8791, 0.4576], ["O", 0.9978, 0.5607, 0.6122], ["O", 0.4508, 0.3371, 0.7283], ["Ta", 0.8846, 0.7708, 0.8214], ["Ho", 0.7974, 0.9951, 0.5898], ["O", 0.0777, 0.9062, 0.1798], ["O", 0.6197, 0.8903, 0.5789], ["O", 0.351, 0.6077, 0.0989], ["Ho", 0.4902, 0.4798, 0.584], ["O", 0.3098, 0.2114, 0.8418], ["O", 0.2713, 0.0677, 0.6174], ["O", 0.1733, 0.3221, 0.3496], ["O", 0.6079, 0.7703, 0.35], ["Ho", 0.442, 0.9701, 0.5582], ["Ta", 0.5636, 0.3896, 0.231], ["O", 0.6781, 0.4094, 0.6293], ["O", 0.2015, 0.9335, 0.8241], ["O", 0.1941, 0.6558, 0.8836], ["O", 0.0717, 0.8115, 0.4328], ["O", 0.0102, 0.8024, 0.7133], ["Ta", 0.3328, 0.5749, 0.9404], ["O", 0.5438, 0.1886, 0.2579], ["Ho", 0.0874, 0.9793, 0.9916], ["O", 0.4039, 0.1971, 0.0476], ["Ta", 0.904, 0.4187, 0.1866], ["O", 0.4838, 0.9803, 0.9651], ["O", 0.8268, 0.7886, 0.5358], ["O", 0.8502, 0.9614, 0.1868], ["O", 0.3898, 0.3924, 0.2447], ["O", 0.2708, 0.9097, 0.0471], ["Ta", 0.674, 0.7275, 0.497], ["Ho", 0.7629, 0.1249, 0.2828], ["Ta", 0.2598, 0.7061, 0.4508], ["Ho", 0.1336, 0.9281, 0.605], ["O", 0.3149, 0.3482, 0.5419], ["Ho", 0.5946, 0.7943, 0.7734], ["O", 0.6755, 0.1009, 0.0861], ["O", 0.5796, 0.6609, 0.6278], ["O", 0.4392, 0.918, 0.7419], ["O", 0.8989, 0.7503, 0.2835], ["O", 0.5569, 0.3879, 0.4118], ["Ho", 0.3865, 0.2481, 0.3826], ["O", 0.2752, 0.4142, 0.9622], ["Ta", 0.3511, 0.8946, 0.8948], ["O", 0.8997, 0.2971, 0.065]]}, "structure_after_r2scan": {"lattice_angstrom": [[11.066, -0.161, 0.108], [-0.161, 10.9, -0.022], [0.108, -0.022, 11.366]], "sites_fractional": [["O", 0.9409, 0.8509, 0.9656], ["Ta", 0.3061, 0.2225, 0.6624], ["O", 0.7151, 0.175, 0.5136], ["O", 0.8337, 0.5492, 0.1231], ["Ho", 0.7473, 0.236, 0.95], ["Ta", 0.9587, 0.9192, 0.3172], ["O", 0.2096, 0.754, 0.6096], ["Ta", 0.9662, 0.2082, 0.7288], ["O", 0.4823, 0.474, 0.9182], ["O", 0.9735, 0.0593, 0.6358], ["Ho", 0.1091, 0.4053, 0.5347], ["O", 0.774, 0.8956, 0.7689], ["O", 0.755, 0.6661, 0.8388], ["O", 0.982, 0.6247, 0.8322], ["O", 0.9437, 0.2137, 0.2741], ["Ho", 0.2616, 0.9081, 0.249], ["Ho", 0.619, 0.2341, 0.6782], ["Ho", 0.826, 0.7732, 0.1138], ["O", 0.6189, 0.3451, 0.076], ["Ho", 0.0778, 0.318, 0.9764], ["O", 0.9399, 0.4558, 0.3589], ["O", 0.4607, 0.1582, 0.5724], ["O", 0.4021, 0.6207, 0.4863], ["Ho", 0.5053, 0.7309, 0.1997], ["O", 0.0716, 0.0491, 0.4005], ["O", 0.4521, 0.7157, 0.9053], ["O", 0.6471, 0.7392, 0.0682], ["O", 0.4596, 0.9357, 0.197], ["O", 0.9714, 0.3615, 0.8231], ["Ta", 0.1191, 0.646, 0.7209], ["O", 0.9237, 0.332, 0.5999], ["O", 0.563, 0.2085, 0.8688], ["Ho", 0.2343, 0.4946, 0.2424], ["O", 0.0727, 0.4435, 0.1427], ["O", 0.7458, 0.3382, 0.2701], ["O", 0.2069, 0.5107, 0.685], ["O", 0.1569, 0.5689, 0.4135], ["O", 0.0181, 0.141, 0.8787], ["O", 0.7362, 0.4131, 0.8787], ["Ta", 0.5023, 0.0758, 0.1052], ["Ho", 0.7747, 0.3667, 0.4658], ["Ho", 0.6611, 0.5377, 0.0027], ["Ho", 0.8449, 0.485, 0.7417], ["O", 0.7538, 0.58, 0.4609], ["O", 0.7926, 0.1714, 0.7568], ["O", 0.2812, 0.103, 0.2825], ["Ta", 0.4242, 0.2963, 0.9066], ["O", 0.5785, 0.546, 0.1983], ["Ho", 0.9509, 0.6457, 0.4351], ["Ta", 0.1104, 0.166, 0.2709], ["O", 0.8352, 0.0022, 0.3993], ["O", 0.3037, 0.708, 0.2815], ["O", 0.1355, 0.2541, 0.6649], ["O", 0.1279, 0.1751, 0.1011], ["O", 0.3194, 0.8798, 0.441], ["O", 0.0003, 0.5736, 0.6082], ["O", 0.4421, 0.3414, 0.7231], ["Ta", 0.8907, 0.7857, 0.8211], ["Ho", 0.7897, 0.0053, 0.5861], ["O", 0.0794, 0.9669, 0.1968], ["O", 0.6176, 0.8882, 0.585], ["O", 0.3372, 0.5965, 0.0961], ["Ho", 0.4947, 0.4742, 0.5761], ["O", 0.3017, 0.1977, 0.8317], ["O", 0.2629, 0.0589, 0.6146], ["O", 0.1727, 0.3108, 0.3462], ["O", 0.608, 0.7682, 0.3551], ["Ho", 0.4334, 0.9587, 0.5743], ["Ta", 0.5703, 0.3809, 0.2347], ["O", 0.6787, 0.4122, 0.6316], ["O", 0.2022, 0.946, 0.8422], ["O", 0.2281, 0.6874, 0.8619], ["O", 0.0809, 0.8147, 0.4122], ["O", 0.0127, 0.8141, 0.706], ["Ta", 0.3389, 0.5744, 0.939], ["O", 0.5409, 0.1795, 0.2556], ["Ho", 0.0921, 0.997, 0.9961], ["O", 0.4032, 0.2095, 0.0511], ["Ta", 0.905, 0.4145, 0.1943], ["O", 0.4537, 0.982, 0.9658], ["O", 0.8334, 0.7996, 0.5219], ["O", 0.8493, 0.9579, 0.1859], ["O", 0.3937, 0.3819, 0.2481], ["O", 0.2532, 0.8754, 0.0536], ["Ta", 0.6773, 0.7299, 0.4968], ["Ho", 0.7582, 0.1223, 0.2673], ["Ta", 0.2699, 0.7047, 0.4504], ["Ho", 0.1139, 0.9396, 0.5715], ["O", 0.3132, 0.3441, 0.5344], ["Ho", 0.5977, 0.7881, 0.7723], ["O", 0.6688, 0.0872, 0.0805], ["O", 0.5903, 0.654, 0.6309], ["O", 0.4279, 0.8877, 0.7479], ["O", 0.9101, 0.7516, 0.2786], ["O", 0.5585, 0.3786, 0.4148], ["Ho", 0.3844, 0.2365, 0.3815], ["O", 0.261, 0.4137, 0.9364], ["Ta", 0.3344, 0.8699, 0.8997], ["O", 0.8917, 0.3001, 0.0657]]}, "run_times": ["r²SCAN and HSE06 on the channel's crystal in our DFT code (4 atoms): 11 s on 16 vCPUs (Intel Xeon).", "melt, quench and vibrations of the glass with PET-MAD, 6 runs (99 atoms): 1,888 to 2,299 s each on 4 vCPUs (AMD EPYC).", "r²SCAN relaxation of the glass in our DFT code, 6 runs (99 atoms): 182 to 586 s each on 16 vCPUs (Intel Xeon).", "levels of the glass in our DFT code, once with HSE06 and twice with dielectric-dependent PBE0, 6 runs (99 atoms): 315 to 493 s each on 16 vCPUs (Intel Xeon).", "melt and quench of the insulator on the channel with PET-MAD, 10 runs (281 atoms): 806 to 1,570 s each on 16 vCPUs (AMD EPYC, Intel Xeon).", "r²SCAN relaxation of the stack in our DFT code, 10 runs (371 atoms): 533 to 1,137 s each on 16 vCPUs (Intel Xeon)."]}